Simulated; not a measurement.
{"formula": "HfTiNiRh", "space_group": "F-43m", "property": "optical response and colour of a metal", "method": {"name": "r²SCAN", "program": "dft", "known_error": "In our tests on 21 metals, its reflectance near 633 nm missed the measured one by 4 percentage points in the median, but by 19 to 28 in copper, TiN and AuAl₂, and in an earlier test by 38 in VN."}, "notes": ["The spectrum is that of independent particles, without local fields or spin–orbit coupling. The free electrons' damping isn't calculated, but taken as 0.1 eV. The transitions between bands are smeared by 0.1 eV, and their lifetimes, which would smooth peaks and dips, are left out.", "A reflectance is a flat surface's at normal incidence, and the colour is that of its mirror reflection in daylight. They and ε are means over polarisations. The film is free-standing and has that mean ε, and the sunlight is AM1.5G. The sphere is far smaller than the wavelength, and a value for a range is a mean over photon energy. The dip is the lowest clear local minimum from 390 to 750 nm, and its place is only rough.", "The lowest plasmon is taken as the first energy at which ε₁ rises through zero with an ε₂ under 2, or under 5 if that zero is sharp. The strongest peak of energy loss can lie far higher. Over 8 eV ε₁ often grazes zero, so the plasmon can be many eV wide, and another zero could have counted. Its energy hasn't been tested against measurement."], "structure": {"cell": {"a": 6.27}, "sites": [["Hf", "4a", 0, 0, 0], ["Ti", "4b", 0.5, 0.5, 0.5], ["Ni", "4c", 0.25, 0.25, 0.25], ["Rh", "4d", 0.75, 0.75, 0.75]], "relaxed_in": "r²SCAN", "starting_structure": "a calculated one from the Alexandria database"}, "values": {"unscreened_plasma_energy_of_free_electrons_eV": 5.37, "lowest_plasmon_eV": 13.98, "interband_onset_eV": null, "reflectance_percent": {"450 nm": 42, "550 nm": 34, "633 nm": 38, "650 nm": 43}, "permittivity_at_633_nm": {"ε1": -0.49, "ε2": 7.2}, "dip_in_reflectance": {"wavelength_nm": 590, "reflectance_percent": 33}, "interband_ε2": {"0.5 eV": 100, "0.75 eV": 34, "1 eV": 21, "1.25 eV": 20, "1.5 eV": 13, "2 eV": 6.9, "3 eV": 16, "5 eV": 13}, "plasmonic_quality_−ε1/ε2_at_633_nm": 0.07, "colour_CIELAB": {"L*": 66, "a*": 5, "b*": -8, "C*": 9}, "sunlight_absorbed_by_an_opaque_piece_percent": 40, "daylight_through_a_10_nm_film_percent": 44, "absorption_of_a_small_sphere_in_water_um2_per_um3": {"400 to 700 nm": 16, "700 to 1350 nm": 6.7}, "mean_interband_ε2_from_800_to_2500_nm": 30}, "ground_state": {"method": "r²SCAN", "program": "dft", "energy_above_hull_meV_per_atom": 118, "magnetic_order": "none"}, "notes_on_the_results": {"notes": ["The mean ε₁ first rises through zero at 1.98 eV, but with an ε₂ of 7.2 that is too damped to count as a plasmon. The lowest zero that is sharp, or has little loss, is the plasmon at 13.98 eV.", "Up to 8 eV, the mean ε₂ of the transitions between bands has local peaks of 20 at 3.2 eV and 14 at 5.7 eV. It is already over 1 at 0.3 eV, the lowest energy that is looked at, so no onset is given. A clear window, in which it stays under 1 just above the plasmon, is looked for only where the plasmon lies under 5 eV.", "Between 0.5 and 5 eV, a small sphere of it in water absorbs with its most prominent peak at 1.88 eV, where its cross-section for each volume is 27 μm² per μm³ and ε is −2.6 + 7.3i. By 5 eV that cross-section has risen further, to 38. The sphere's plasmon needs ε₁ near −3.5 and a small ε₂."]}, "run_times": {"this_property": ["r²SCAN single point with independent-particle optics (4 atoms, 1,024 k-points, 78 bands, k·p interpolation between the k-points): 43 s on 4 vCPUs (Intel Xeon)."]}}